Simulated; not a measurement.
{"formula": "Ti2Rh5Si", "space_group": "Pbam", "property": "relaxed structure and formation energy", "method": {"name": "r²SCAN", "program": "dft", "known_error": "On alloys and other crystals with few anions or none in our tests, it missed measured formation enthalpies by 0.05 eV per atom and volumes by 1.5% on average. Its competing phases and elements may have used any of our builds. Put on one zero, their energies agreed within 0.13 meV per atom in nine of ten, but about one magnetic run in fifty ended in another state."}, "notes": ["A learned potential took the relaxation's first steps, and DFT finished it. No distortion of lower symmetry was looked for, except any that an order of spins or orbitals brings, so the crystal may be unstable against one.", "The hull is built from a list of measured and predicted phases of these elements, in the same method. Most of those were relaxed by a learned potential and then loosely by DFT, which in a few left the potential's cell as it was.", "In our tests the cohesive energies of 22 transition metals missed by 0.4 eV per atom on average, and a compound carries its elements' errors in proportion.", "The states at the Fermi level are averaged over about 0.1 eV.", "A label such as Rh1 counts that element's sites, in the structure's order.", "The formation energy is relative to ω-Ti (lower in r²SCAN than its usual form), fcc Rh and diamond Si.", "Our list of phases has no other structure of this formula, so none was compared."], "values": {"formation_energy_eV_per_atom": -0.942, "energy_above_hull_meV_per_atom": 0, "cohesive_energy_eV_per_atom": 6.1, "band_gap_eV": 0.0, "states_at_fermi_level_per_eV_per_atom": 0.42, "unenhanced_sommerfeld_coefficient_mJ_per_K2_per_mol_of_atoms": 1.0, "density_g_per_cm3": 9.68, "volume_Å3_per_atom": 13.68, "magnetic_order": "none", "dimensions_of_bonding": 3, "is_polar": false, "nearest_neighbours_Å": {"Rh–Si": 2.45, "Ti–Rh": 2.58}, "neighbours": {"Ti": "10 Rh at 2.58 to 2.75 Å and 2 Si at 3.00 Å [cuboctahedron]", "Rh1": "4 Ti at 2.62 Å, 2 Si at 2.68 Å and 6 Rh (2 at 2.75 and 4 at 2.81 Å) [cuboctahedron]", "Rh2": "2 Si at 2.45 Å, 4 Ti at 2.65 to 2.75 Å and 7 Rh at 2.79 to 2.94 Å", "Rh3": "1 Si at 2.54 Å, 4 Ti (2 at 2.58 and 2 at 2.69 Å) and 7 Rh at 2.68 to 2.85 Å [cuboctahedron]", "Si": "8 Rh (4 at 2.45, 2 at 2.54 and 2 at 2.68 Å) and 4 Ti at 3.00 Å [distorted cuboctahedron]"}, "shortest_distances_of_other_pairs_Å": {"Ti–Ti": 3.48, "Si–Si": 3.92}, "lowest_mixture_of_other_formulas": [{"formula": "TiRh2", "space_group": "Pnma", "share_of_atoms": 0.562, "formation_energy_eV_per_atom": -0.785, "structure_is_from": "OQMD"}, {"formula": "TiRh4Si2", "space_group": "Pnma", "share_of_atoms": 0.438, "formation_energy_eV_per_atom": -0.912, "structure_is_by_analogy": true}], "energy_above_that_mixture_meV_per_atom": -101}, "structure": {"cell": {"a": 5.35, "b": 10.444, "c": 3.918}, "sites": [["Ti", "4g", 0.1747, 0.1405, 0], ["Rh", "2b", 0, 0, 0.5], ["Rh", "4g", 0.1836, 0.3952, 0], ["Rh", "4h", 0.0773, 0.7399, 0.5], ["Si", "2d", 0, 0.5, 0.5]], "relaxed_in": "r²SCAN", "before_relaxation": {"source": "a calculated one from the Alexandria database", "space_group": "Pbam", "cell": {"a": 5.4, "b": 10.54, "c": 3.942}, "sites": [["Ti", "4g", 0.1745, 0.1407, 0], ["Rh", "2b", 0, 0, 0.5], ["Rh", "4g", 0.1843, 0.395, 0], ["Rh", "4h", 0.0765, 0.7402, 0.5], ["Si", "2d", 0, 0.5, 0.5]]}}, "notes_on_the_results": {"notes": ["The relaxed crystal is itself among the listed phases, one from Alexandria.", "No lower state came from starting with parallel spins."]}, "run_times": {"relaxation_and_ground_state": ["The learned potential PET-MAD, first guess at the structure, which DFT may not use (16 atoms): 15 s on 4 vCPUs (AMD EPYC).", "r²SCAN single point, 2 runs (16 atoms): 17 s (168 k-points, light settings) and 22 s (48 k-points, spin-polarised) on 4 vCPUs (AMD EPYC).", "r²SCAN single point, 3 runs (16 atoms): from 13 s (168 k-points, spin-polarised, light settings) to 15 s (420 k-points) on 16 vCPUs (AMD EPYC), summing to 41 s.", "r²SCAN relaxation (16 atoms, 180 k-points, 6 steps): 21 s on 16 vCPUs (AMD EPYC).", "r²SCAN single point with band energies (16 atoms, 210 k-points, bands at 210 k-points): 20 s on 16 vCPUs (AMD EPYC).", "Together these used 25 vCPU-minutes."]}}